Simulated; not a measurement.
{"formula": "Tl3Cr2HfS6", "space_group": "C2/m", "property": "plasma frequency and Fermi velocity", "method": {"name": "r²SCAN", "program": "The DFT code and BoltzTraP2 26.3.1", "known_error": "In our tests on 28 metals, its plasma frequencies missed the measured ones by 13% in the median and were mostly too high, most of all in the magnets Fe and FeSn, at 1.7 and 2.6 times the measured."}, "notes": ["BoltzTraP2 interpolated the bands from 1646 irreducible k-points. The sums over the Fermi surface are at 300 K, without spin–orbit coupling. The plasma frequency is Drude's, unscreened. All electrons are taken to have one mean free path λ, which isn't calculated. Correlations that make electrons heavier are left out.", "These are the figures of the magnetic order that is given, and can change much with that order.", "The remaining notes are on the crystal's structure and ground state.", "A non-collinear magnetic order, of which none was calculated, may be lower.", "Without a U, r²SCAN can turn an insulating sulfide or selenide with moments into a metal, as r²SCAN did GaV₄S₈ in our tests, though most such metals had no gap in HSE06 either.", "r²SCAN can give a metal moments that are too large, or that the real one lacks, and can choose the wrong order."], "caution": "The crystal's structure or ground state is in some doubt; see the notes after the results.", "values": {"plasma_frequency_eV": 2.77, "rms_fermi_velocity_1e5_m_per_s": 5.8, "resistivity_times_mean_free_path_1e-16_ohm_m2": 39.4, "lowest_plasma_frequency_eV": 0.77, "highest_plasma_frequency_eV": 3.43, "resistivity_times_mean_free_path_along_best_axis_1e-16_ohm_m2": 26.6, "resistivity_times_mean_free_path_along_worst_axis_1e-16_ohm_m2": 442, "spin_polarisation_of_current_percent": 20}, "structure": {"cell": {"a": 6.157, "b": 10.679, "c": 8.324, "beta": 105.32}, "sites": [["Tl", "2a", 0, 0, 0], ["Tl", "4g", 0, 0.3329, 0], ["Cr", "4h", 0, 0.1665, 0.5], ["Hf", "2d", 0, 0.5, 0.5], ["S", "4i", 0.2142, 0, 0.6707], ["S", "8j", 0.2342, 0.3267, 0.6708]], "relaxed_in": "r²SCAN", "starting_structure": "a calculated one from the Alexandria database"}, "ground_state": {"method": "r²SCAN", "program": "dft", "energy_above_hull_meV_per_atom": 12, "magnetic_order": "ferromagnetic", "kind_of_order_is_decided_in_this_method": false}, "notes_on_the_results": {"notes": ["The plasma frequency is 3.43 eV along a, 3.28 along b and 0.77 normal to the ab plane, with a root mean square of 2.77.", "The resistivity times λ is 26.6 × 10⁻¹⁶ Ω m² along a, 27.6 along b and 442 normal to the ab plane, with a harmonic mean of 39.4.", "The mean plasma frequency is 2.15 eV for the majority spin and 1.76 eV for the minority spin, which add in squares. In these sums the two spins have 0.10 and 0.09 states per eV and atom, with root-mean-square velocities of 6.12 and 5.40 × 10⁵ m/s. With one relaxation time, the current's spin polarisation is 20%, in favour of the majority spin.", "The remaining notes are on the crystal's structure and ground state.", "The magnetic order is undecided, since the lowest states are too close to rank with confidence."]}, "run_times": {"this_property": ["r²SCAN single point with band energies, 9 runs (12 atoms, 384 k-points, spin-polarised): from 17 s (bands at 223 k-points) to 90 s (bands at 320 k-points) on 16 vCPUs, summing to 10 min.", "BoltzTraP2, band interpolation and Boltzmann transport, 4 runs (12 atoms, 4 bands): from 3 s (95 irreducible k-points) to 12 s (1,646 irreducible k-points) on 4 vCPUs (AMD EPYC), summing to 26 s.", "Together these used 2.7 vCPU-hours."]}}